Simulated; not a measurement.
{"formula": "NiV2S4", "space_group": "C2/m", "property": "surface energy and work function", "of": {"face": "(1 0 0)", "termination": "half a plane of Ni, with S at 1.29 Å beneath it as cut"}, "method": {"name": "r²SCAN on a slab", "program": "dft", "known_error": "In our r²SCAN tests on four faces of Fe and Ni, work functions were 0.25 to 1.0 eV too low, and Fe's mean surface energy matched measurement; other magnets' are untested."}, "notes": ["The slab was started in the crystal's magnetic order, and no other was tried at the face.", "The surface stress is rough: in our test on one face of a metal, it went from 0.8 to 1.9 N/m with the mesh and the thickness.", "The moments are sizes, for each element's outermost atoms, however deep those lie. Each is within a sphere whose radius is about 0.4 of its atom's shortest bond, so a change in that bond at the face changes the value by that alone.", "The cut leaves half of one plane on each side, and a face that ends in a whole plane can have very different values.", "The cut breaks 14.9 Ni–S (2.38 to 2.44 Å) and 5.0 Ni–V (2.95 Å) bonds per nm², for the two new faces together.", "The slab is bare and stoichiometric. A learned potential (PET-OMat) chose its cut and starting positions, from which r²SCAN relaxed it. A reconstruction may have been missed, and no other thickness was tried.", "The remaining notes are on the crystal's structure and ground state.", "Without a U, r²SCAN can turn an insulating sulfide or selenide with moments into a metal, as r²SCAN did GaV₄S₈ in our tests, though most such metals had no gap in HSE06 either.", "r²SCAN can give a metal moments that are too large, or that the real one lacks, and can choose the wrong order."], "structure": {"cell": {"a": 12.39, "b": 3.44, "c": 5.863, "beta": 115.76}, "sites": [["Ni", "2a", 0, 0, 0], ["V", "4i", 0.2623, 0, 0.2965], ["S", "4i", 0.1158, 0, 0.4477], ["S", "4i", 0.3655, 0, 0.0216]], "relaxed_in": "r²SCAN", "starting_structure": "a calculated one from the Materials Project", "slab": {"atoms": 28, "thickness_A": 11.2, "surface_cell": {"a": 3.44, "b": 11.73, "gamma": 90.0}}}, "values": {"surface_energy_J_per_m2": 0.72, "work_function_eV": 4.96, "tensile_surface_stress_averaged_over_directions_N_per_m": -0.2, "outer_atoms_move_out_from_slab_middle_A": {"Ni": -0.57}, "moment_within_spheres_of_topmost_atoms_μB": {"Ni": 0.82, "V": 1.48}, "their_moment_within_spheres_in_the_crystal_μB": {"Ni": 1.24, "V": 1.57}}, "ground_state": {"method": "r²SCAN", "program": "dft", "energy_above_hull_meV_per_atom": 10, "magnetic_order": "ferrimagnetic"}, "notes_on_the_results": {"notes": ["Another cut of this face gives 0.77 J/m², as the mean of its two sides."]}, "run_times": {"this_property": ["The learned potential PET-OMat, first guess at the structure, which DFT may not use (7 atoms): 11 s on 4 vCPUs (AMD EPYC).", "The learned potential PET-OMat, screening and relaxations of candidate slabs, 3 runs (at most 96 atoms): from 32 s (1 face) to 3.8 min (15 faces) on 16 vCPUs, summing to 5.6 min.", "r²SCAN relaxation in a fixed cell, 5 runs (spin-polarised, cell with vacuum): from 32 s (14 atoms, 66 k-points, 5 steps) to 3.4 min (56 atoms, 24 k-points, 6 steps) on 16 vCPUs (AMD EPYC), summing to 7.8 min.", "r²SCAN single point, 10 runs (spin-polarised): from 36 s (7 atoms, 1,872 k-points) to 2.9 min (56 atoms, 48 k-points, cell with vacuum) on 16 vCPUs (AMD EPYC), summing to 12 min.", "Together these used 6.9 vCPU-hours.", "These runs were for 5 cuts of its faces together."]}}